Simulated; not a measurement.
{"formula": "V3B2", "space_group": "P4/mbm", "property": "pair of antisites", "of": {"defect": "B and V on each other's sites", "ends_as": "another defect, in which an exchanged atom lies far from the site that it was given", "charge": 0}, "method": {"name": "r²SCAN supercell, relaxed in a fixed cell", "program": "dft", "known_error": "It wasn't checked against measurement; in seven tests a larger cell changed it by up to 0.34 eV, and may change it by more where the two atoms aren't neighbours or leave their sites."}, "notes": ["Two nearby atoms of unlike elements, from among B and V, were exchanged in a supercell of 80 atoms that repeats every 10.1 Å, and all atoms were relaxed in the fixed cell.", "An element's sites are numbered in the order in which the structure lists them."], "caution": "Some of these results are doubtful; see the notes after them.", "structure": {"cell": {"a": 5.701, "c": 3.007}, "sites": [["V", "2a", 0, 0, 0], ["V", "4h", 0.1783, 0.6783, 0.5], ["B", "4g", 0.3892, 0.8892, 0]], "relaxed_in": "r²SCAN", "starting_structure": "a measured one from the Crystallography Open Database"}, "values": {"energy_to_exchange_two_nearby_atoms_eV": 5.56}, "ground_state": {"method": "r²SCAN", "program": "dft", "energy_above_hull_meV_per_atom": 0, "magnetic_order": "none"}, "notes_on_the_results": {"notes": ["The cheapest pair that stays exchanged is B–V1 (2.31 Å), whose exchange takes 5.56 eV.", "The exchanged V ends 1.1 Å from the site that it was given, so the energy is that of what the swap turns into, and not of a plain pair of antisites. The distances that shorten by 0.4 Å or more, to under 3.6 Å, are 1 B–B from 2.31 to 1.63 Å, 2 V–V from 3.79 to 3.22 Å, 2 B–V from 3.26 to 2.57 Å, 4 V–V from 4.34 to 3.41 Å, 1 B–V from 4.03 to 3.37 Å, 2 B–V from 4.27 to 3.55 Å and 3 more, which may include new bonds. Besides, 1 B and 1 V move by 0.8 to 1.1 Å.", "A learned potential (PET-OMat) gave DFT its first guesses, and found no other low minimum by pushing the atoms around this pair, leaving aside any in which it goes back. Also relaxed: B–V2 (4.34 Å), 3.90 eV higher; B–V2 (3.80 Å), 4.15 eV higher. B–V2 (2.26 Å) doesn't count, since in that potential one of the two atoms goes back to its own site."]}, "run_times": {"this_property": ["The learned potential PET-OMat, relaxations of a supercell with an antisite pair, 2 runs (80 atoms, 2 defect positions): 40 s to 2.8 min each on 16 vCPUs.", "r²SCAN relaxation in a fixed cell, 5 runs (80 atoms, 3×3×3 k-mesh): from 4.8 min (5 steps) to 16 min (7 steps) on 16 vCPUs, summing to 42 min.", "r²SCAN single point, 8 runs (80 atoms): from 4.9 min (3×3×3 k-mesh, spin-polarised) to 32 min (192 k-points) on 16 vCPUs, summing to 96 min.", "r²SCAN single point, 2 runs (10 atoms): 3 s (216 k-points) and 10 s (1,536 k-points) on 4 vCPUs (AMD EPYC).", "Together these used 38 vCPU-hours.", "Its runs, timed or not, include those on the perfect crystal."]}}